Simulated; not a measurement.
{"formula": "Mn3Cl7F", "space_group": "Cm", "property": "electric field gradients and quadrupole couplings", "method": {"name": "r²SCAN+U+rVV10 (U = 1.7 eV on Mn)", "program": "dft", "known_error": "In our tests on 74 crystals, none a known magnet or with a U, 83 quadrupole couplings lay typically 10% from the measured ones, but small ones can be far off, and in four salts with nearly degenerate d orbitals Fe's Mössbauer splittings were mostly 1.6 to 3 times too large."}, "notes": ["The gradients are for atoms at rest. Vzz is the tensor's principal value of largest size. A coupling is the size of eQVzz/h, for the isotope's tabulated quadrupole moment Q (Stone, IAEA, INDC(NDS)-0833, 2021). A site's number counts its element's sites in the structure's order.", "The gradients are those of the magnetic state, whose order, uneven filling of the orbitals or slight distortion can give a site a gradient or an asymmetry that the structure's symmetry forbids. Where it makes a site's atoms differ, the largest is given. An NQR line leaves out the hyperfine field of that order, which would split it.", "The remaining notes are on the crystal's structure and ground state.", "r²SCAN+U+rVV10 can choose the wrong magnetic order, or give one to a crystal that really has none."], "caution": "Some of these results are doubtful; see the notes after them.", "structure": {"cell": {"a": 12.038, "b": 7.02, "c": 7.942, "beta": 134.55}, "sites": [["Mn", "2a", 0, 0, 0], ["Mn", "4b", 0.2481, 0.2458, 0.0102], ["Cl", "2a", 0.4352, 0, 0.2336], ["Cl", "2a", 0.566, 0, 0.7902], ["Cl", "2a", 0.9604, 0, 0.272], ["Cl", "4b", 0.2113, 0.2494, 0.256], ["Cl", "4b", 0.2872, 0.2508, 0.7661], ["F", "2a", 0.0907, 0, 0.847]], "relaxed_in": "r²SCAN+U+rVV10 (U = 1.7 eV on Mn)", "starting_structure": "a calculated one from the Alexandria database"}, "values": {"sites": {"Mn1": {"Vzz_1e21_V_per_m2": -2.01, "asymmetry": 0.45, "isotope": "55Mn", "quadrupole_coupling_size_MHz": 16.0, "highest_NQR_line_MHz": 4.64}, "Mn2": {"Vzz_1e21_V_per_m2": -2.39, "asymmetry": 0.16, "isotope": "55Mn", "quadrupole_coupling_size_MHz": 19.1, "highest_NQR_line_MHz": 5.7}, "Cl1": {"Vzz_1e21_V_per_m2": -17.1, "asymmetry": 0.26, "Vzz_axis": "at 90° to its shortest bond (to Mn)", "isotope": "35Cl", "quadrupole_coupling_size_MHz": 33.7, "highest_NQR_line_MHz": 17.0}, "Cl2": {"Vzz_1e21_V_per_m2": -17.7, "asymmetry": 0.42, "Vzz_axis": "at 90° to its shortest bond (to Mn)", "isotope": "35Cl", "quadrupole_coupling_size_MHz": 34.9, "highest_NQR_line_MHz": 18.0}, "Cl3": {"Vzz_1e21_V_per_m2": -1.36, "asymmetry": 0.96, "Vzz_axis": "at 30° to its shortest bond (to Mn)", "isotope": "35Cl", "quadrupole_coupling_size_MHz": 2.68, "highest_NQR_line_MHz": 1.53}, "Cl4": {"Vzz_1e21_V_per_m2": 15.4, "asymmetry": 0.74, "Vzz_axis": "towards a neighbouring Mn", "isotope": "35Cl", "quadrupole_coupling_size_MHz": 30.4, "highest_NQR_line_MHz": 16.5}, "Cl5": {"Vzz_1e21_V_per_m2": 15.3, "asymmetry": 0.78, "Vzz_axis": "towards a neighbouring Mn", "isotope": "35Cl", "quadrupole_coupling_size_MHz": 30.3, "highest_NQR_line_MHz": 16.6}, "F": {"Vzz_1e21_V_per_m2": -4.92, "asymmetry": 0.19}}}, "ground_state": {"method": "r²SCAN+U+rVV10", "program": "dft", "energy_above_hull_meV_per_atom": 46, "magnetic_order": "ferromagnetic", "kind_of_order_is_decided_in_this_method": false}, "notes_on_the_results": {"notes": ["By Löwdin's projections, Cl1's p orbital along the axis of Vzz holds 1.96 electrons, and the two across it 1.72 each on average; Cl2's p orbital along the axis of Vzz holds 1.96 electrons, and the two across it 1.73 each on average; Cl4's p orbital along the axis of Vzz holds 1.66 electrons, and the two across it 1.91 each on average. These counts move charge from anions to cations, so they compare only between sites with like neighbours, and to about 0.03 electron. In our tests such counts followed large changes of a gradient, but not always those of about 10%.", "At Mn1, Mn2 and F, a coarser mesh of k-points may change the gradient by up to a quarter, or by 0.04 × 10²¹ V/m² where it is small.", "Where the asymmetry is near 1, Vzz's sign and axis say little.", "The remaining notes are on the crystal's structure and ground state.", "The magnetic order is undecided, since the lowest states are too close to rank with confidence.", "The gap depends on the order: in r²SCAN+U+rVV10 and on the same k-points, another state, with opposed spins and no net moment, has a gap of 0.50 eV.", "The electrons with a U may settle in several states, and this is the lowest that a search found in this cell.", "The crystal comes out as a metal with its U, which suits insulators: a U favours moments, and an order of charges or orbitals that would open a gap can be missed."]}, "run_times": {"this_property": ["r²SCAN+U+rVV10 single point with electric field gradients, 2 runs (11 atoms, spin-polarised): 68 s (384 k-points) and 4.2 min (810 k-points) on 16 vCPUs (Intel Xeon).", "r²SCAN+U+rVV10 single point (11 atoms, 384 k-points, spin-polarised): 2.1 min on 16 vCPUs (Intel Xeon).", "Together these used 2.0 vCPU-hours."]}}